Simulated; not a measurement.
{"formula": "FeCo7", "space_group": "R-3m", "property": "magnetic ground state among collinear orders", "method": {"name": "r²SCAN", "program": "dft", "known_error": "On metals of V to Ni other than oxides and halides in our tests, it told rightly whether a magnet has a net moment or is an antiferromagnet in 82 of 96, made strong magnets' net moments 14% too large on average, and gave moments to 13 of 22 that have no magnetic order. Its competing phases and elements may have used any of our builds. Put on one zero, their energies agreed within 0.13 meV per atom in nine of ten, but about one magnetic run in fifty ended in another state."}, "notes": ["The moments are spins alone, and a site's is that within a sphere whose radius is about 0.4 of its atom's shortest bond.", "A label such as Co1 counts that element's sites, in the structure's order.", "Moments that are too large can reverse the polarisation's sign, as they do in iron.", "r²SCAN puts the magnetic metals Cr, Fe and Co too low in energy beside many of their compounds, so one that has been made can seem unstable, most of all where that element is among its competing phases.", "In our tests r²SCAN made most magnetic metals' net moments too large, a few by over half. A weak moment can be several times too large, and even a large one may not be real."], "caution": "Some of these results are doubtful; see the notes after them.", "structure": {"cell": {"a": 3.968, "c": 19.472}, "sites": [["Fe", "3a", 0, 0, 0], ["Co", "3b", 0, 0, 0.5], ["Co", "6c", 0, 0, 0.1244], ["Co", "6c", 0, 0, 0.249], ["Co", "6c", 0, 0, 0.3748]], "relaxed_in": "r²SCAN", "starting_structure": "a calculated one from the Alexandria database"}, "values": {"magnetic_order": "ferromagnetic", "kind_of_order_is_decided_in_this_method": true, "net_moment_μB_per_formula_unit": 16.25, "magnetisation_T": 2.14, "site_moments_μB": {"Fe": 2.95, "Co1": 2.01, "Co2": 2.05, "Co3": 2.06, "Co4": 1.99}, "spin_polarisation_at_fermi_level_percent": -70, "list_of_orders": [{"order": "parallel spins", "energy_meV_per_magnetic_atom": 0}, {"order": "spins opposed in none of the Co2–Fe pairs at 2.42 Å, none of the Co2–Co3 pairs at 2.42 Å, none of the Co4–Fe pairs at 2.43 Å and all of the Co1–Co2 pairs at 2.44 Å", "energy_meV_per_magnetic_atom": 141}, {"order": "spins opposed in half of the Co2–Fe pairs at 2.42 Å, half of the Co2–Co3 pairs at 2.42 Å, none of the Co4–Fe pairs at 2.43 Å and half of the Co1–Co2 pairs at 2.44 Å", "energy_meV_per_magnetic_atom": 156}, {"order": "Co opposed to Fe (spins opposed in all of the Co2–Fe pairs at 2.42 Å, none of the Co2–Co3 pairs at 2.42 Å, all of the Co4–Fe pairs at 2.43 Å and none of the Co1–Co2 pairs at 2.44 Å) (2.4 μB on Fe)", "energy_meV_per_magnetic_atom": 220}]}, "ground_state": {"method": "r²SCAN", "program": "dft", "energy_above_hull_meV_per_atom": 7}, "notes_on_the_results": {"notes": ["By their coarse meshes of k-points, the list's energies can be several meV off.", "The polarisation is averaged over about 0.1 eV, and is negative since it favours the minority spin.", "This is the lowest state found from 34 collinear starts. The list's distances and energies, per Fe or Co atom, are from rougher runs with fewer k-points, on the structure relaxed from parallel spins. The list leaves out further states, from +210 up."]}}